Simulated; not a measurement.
{"formula": "Sr2PdAgAl4", "space_group": "Amm2", "property": "relaxed structure and formation energy", "method": {"name": "r²SCAN", "program": "dft", "known_error": "On alloys and other crystals with few anions or none in our tests, it missed measured formation enthalpies by 0.05 eV per atom and volumes by 1.5% on average. Its competing phases and elements may have used any of our builds. Put on one zero, their energies agreed within 0.13 meV per atom in nine of ten, but about one magnetic run in fifty ended in another state."}, "notes": ["A learned potential took the relaxation's first steps, and DFT finished it. No distortion of lower symmetry was looked for, except any that an order of spins or orbitals brings, so the crystal may be unstable against one.", "The hull is built from a list of measured and predicted phases of these elements, in the same method. Most of those were relaxed by a learned potential and then loosely by DFT, which in a few left the potential's cell as it was.", "In our tests the cohesive energies of 22 transition metals missed by 0.4 eV per atom on average, and a compound carries its elements' errors in proportion.", "The states at the Fermi level are averaged over about 0.1 eV.", "A label such as Sr1 counts that element's sites, in the structure's order.", "Our list of phases has no other structure of this formula, so none was compared."], "structure": {"cell": {"a": 7.453, "b": 4.291, "c": 11.562}, "sites": [["Sr", "2a", 0, 0, 0], ["Sr", "2b", 0.5, 0, 0.0957], ["Pd", "2a", 0, 0, 0.2695], ["Ag", "2b", 0.5, 0, 0.8213], ["Al", "4c", 0.1817, 0, 0.7252], ["Al", "4c", 0.3044, 0, 0.3692]], "relaxed_in": "r²SCAN", "before_relaxation": {"source": "a calculated one from the Open Quantum Materials Database", "space_group": "Amm2", "cell": {"a": 7.449, "b": 4.312, "c": 11.433}, "sites": [["Sr", "2a", 0, 0, 0], ["Sr", "2b", 0.5, 0, 0.1017], ["Pd", "2a", 0, 0, 0.2714], ["Ag", "2b", 0.5, 0, 0.8264], ["Al", "4c", 0.1832, 0, 0.7227], ["Al", "4c", 0.3029, 0, 0.3778]]}}, "values": {"formation_energy_eV_per_atom": -0.464, "energy_above_hull_meV_per_atom": 18, "cohesive_energy_eV_per_atom": 3.58, "band_gap_eV": 0.0, "states_at_fermi_level_per_eV_per_atom": 0.42, "unenhanced_sommerfeld_coefficient_mJ_per_K2_per_mol_of_atoms": 0.98, "density_g_per_cm3": 4.47, "volume_Å3_per_atom": 23.11, "magnetic_order": "none", "dimensions_of_bonding": 3, "is_polar": true, "nearest_neighbours_Å": {"Pd–Al": 2.54, "Ag–Al": 2.62, "Sr–Pd": 3.12, "Sr–Ag": 3.17}, "neighbours": {"Sr1": "3 Pd (1 at 3.12 and 2 at 3.42 Å), 10 Al (2 at 3.45, 4 at 3.47 and 4 at 3.64 Å) and 2 Sr at 3.89 Å", "Sr2": "3 Ag (1 at 3.17 and 2 at 3.38 Å), 10 Al (2 at 3.48, 4 at 3.53 and 4 at 3.69 Å) and 2 Sr at 3.89 Å", "Pd": "6 Al (2 at 2.54 and 4 at 2.59 Å) and 3 Sr (1 at 3.12 and 2 at 3.42 Å)", "Ag": "6 Al (2 at 2.62 and 4 at 2.65 Å) and 3 Sr (1 at 3.17 and 2 at 3.38 Å)", "Al1": "2 Pd at 2.59 Å, 1 Ag at 2.62 Å, 3 Al (1 at 2.71 and 2 at 2.87 Å) and 5 Sr (1 at 3.45, 2 at 3.53 and 2 at 3.64 Å)", "Al2": "1 Pd at 2.54 Å, 2 Ag at 2.65 Å, 3 Al (2 at 2.87 and 1 at 2.92 Å) and 5 Sr (2 at 3.47, 1 at 3.48 and 2 at 3.69 Å)"}, "lowest_mixture_of_other_formulas": [{"formula": "SrPdAl2", "space_group": "Cmcm", "share_of_atoms": 0.5, "formation_energy_eV_per_atom": -0.665, "structure_is_by_analogy": true}, {"formula": "SrAg2Al3", "space_group": "P6/mmm", "share_of_atoms": 0.3, "formation_energy_eV_per_atom": -0.302, "structure_is_from": "Alexandria"}, {"formula": "SrAl2", "space_group": "Imma", "share_of_atoms": 0.15, "formation_energy_eV_per_atom": -0.3, "structure_is_from": "the Materials Project"}, {"formula": "SrAg", "space_group": "Pnma", "share_of_atoms": 0.05, "formation_energy_eV_per_atom": -0.289, "structure_is_from": "the Materials Project"}], "energy_above_that_mixture_meV_per_atom": 18}, "notes_on_the_results": {"notes": ["The formation energy is relative to fcc Sr (ferromagnetic in r²SCAN, unlike the real metal; the moments lower that metal by about 8 meV per Sr atom), fcc Pd (ferromagnetic in r²SCAN, unlike the real metal; the moments lower that metal by about 10 meV per Pd atom), fcc Ag and fcc Al.", "No moments survive from a start with parallel spins."]}, "run_times": {"relaxation_and_ground_state": ["The learned potential PET-MAD, first guess at the structure, which DFT may not use (8 atoms): 11 s on 4 vCPUs (AMD EPYC).", "r²SCAN single point, 4 runs (8 atoms): from 9 s (162 k-points, light settings) to 31 s (540 k-points) on 4 vCPUs (AMD EPYC), summing to 71 s.", "r²SCAN relaxation, 2 runs (8 atoms, 5 steps): 8 s (240 k-points) and 14 s (540 k-points) on 16 vCPUs (AMD EPYC).", "r²SCAN single point with band energies (8 atoms, 240 k-points, bands at 204 k-points): 9 s on 16 vCPUs (AMD EPYC).", "Together these used 14 vCPU-minutes."]}}